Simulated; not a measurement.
{"formula": "BaZn6Al2", "space_group": "P4/mmm", "property": "orbital make-up of the electronic states", "method": {"name": "r²SCAN, with Löwdin's projections of the states", "program": "our DFT code", "known_error": "In our tests on 61 crystals, our DFT code and VASP agreed within 0.05 eV on a centre and 1 point on a share nine times in ten, but another choice of orbitals often changes a share by 10 to 60% of itself, and typically moves a centre by 0.1 eV, or by 0.3 for an early metal's d and 0.7 for a metal's p."}, "notes": ["Our DFT code projects the states on free atoms' orbitals, made orthogonal by Löwdin's method, and our own script averages over energy, so counts and shares are approximate.", "A shell's centre is the mean energy of the middle 80% of its filled states, over all its element's atoms, and its marks are the means around their 10% and 90% points. Its count includes its share of the bonds, so a formally empty shell has one too.", "In our tests against measurement (in arXiv:1505.05245 and arXiv:2007.11150), r²SCAN put the d states of Zn and Cd 1.6 to 3.2 eV too high.", "Energies are from the Fermi level, and states are counted down to −17 eV. A shell may have gaps between its marks, so its centre is a mean and needn't be a level. Weight in a distant band can pull a mark far out, and the centre too.", "Densities of states are of both spins, and are converged to about 5%, except beside narrow peaks and in dips. Those at the Fermi level are averaged over about 0.1 eV, so beside a steep edge they take in its tail.", "The empty d shell of Ba is projected on for the shares, and not for the counts.", "The d shell of Ba is wide enough to take in part of the neighbours' states, so its weight at the Fermi level can be too high.", "These states are calculated without spin–orbit coupling, which would split Ba 5p."], "caution": "Some of these results are doubtful; see the notes after them.", "structure": {"cell": {"a": 4.508, "c": 8.32}, "sites": [["Ba", "1a", 0, 0, 0], ["Zn", "1b", 0, 0, 0.5], ["Zn", "1d", 0.5, 0.5, 0.5], ["Zn", "4i", 0, 0.5, 0.3233], ["Al", "2h", 0.5, 0.5, 0.1644]], "relaxed_in": "r²SCAN", "starting_structure": "a calculated one from the Alexandria database"}, "values": {"filled_shells": {"Ba 5p": {"electrons_per_atom": 6.0, "centre_eV": -13.33, "lower_mark_eV": -13.5, "upper_mark_eV": -12.2}, "Zn 3d": {"electrons_per_atom": 10.0, "centre_eV": -7.72, "lower_mark_eV": -8.3, "upper_mark_eV": -7.3}, "Al 3p": {"electrons_per_atom": 3.2, "centre_eV": -2.77, "lower_mark_eV": -7.5, "upper_mark_eV": -0.6}}, "states_at_the_fermi_level_per_eV_per_atom": 0.31, "mean_states_per_eV_per_atom_in_ranges_from_the_fermi_level": {"−1.5 to 0 eV": 0.36, "−0.3 to 0 eV": 0.3, "0 to 0.3 eV": 0.36, "0 to 1.5 eV": 0.3}, "shares_at_the_fermi_level_percent": {"Al 3p": 22, "Ba 5d": 20, "Zn 3d": 2, "the rest": 55}, "states_at_the_fermi_level_per_eV_per_atom_of_its_element": {"Ba 5d": 0.57, "Zn 3d": 0.009, "Al 3p": 0.31}}, "ground_state": {"method": "r²SCAN", "program": "our DFT code", "energy_above_hull_meV_per_atom": 121, "magnetic_order": "none"}, "notes_on_the_results": {"notes": ["Within 1.5 eV of the Fermi level the density of states, per eV and atom and averaged over about 0.1 eV, is highest (0.41) at −0.80 eV. Within 1.5 eV of the Fermi level it is lowest (0.24) at +0.85 eV.", "The rest of the states lies in shells that aren't named, such as most elements' outer s, or in no orbital, as between the atoms. At the Fermi level it is so large that the named shells are a poor description. Most metals' empty p shells aren't projected on, so their neighbours' counts and shares take in part of that weight."]}, "run_times": {"this_property": ["Our DFT code, r²SCAN single point with density of states, 2 runs (9 atoms, 320 k-points, 1,800-point k-mesh for the density of states): 16 to 20 s each on 16 vCPUs (Intel Xeon).", "Of these, the runs added for the analysis of the shells (methods run: r²SCAN) used 4.3 vCPU-minutes.", "Of these, the runs added for the analysis of the Fermi level (methods run: r²SCAN) used 5.3 vCPU-minutes.", "A calculation may also rest on runs that weren't added for it."]}}